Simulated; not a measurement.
{"formula": "Co3MnO8", "space_group": "R-3m", "property": "lattice thermal conductivity", "of": {"temperature_K": 300}, "method": {"name": "the phonons' Boltzmann equation with three-phonon, four-phonon and isotope scattering but none by spins, and wave-like tunnelling between branches, on forces from r²SCAN+U+rVV10", "program": "The DFT code, phono3py 4.13 and FourPhonon 1.3, with our own scripts for the force constants", "known_error": "In our test of r²SCAN+rVV10 near 300 K on 14 crystals of layers or chains, and none of molecules, it was typically a factor of 1.4 from the measured value, and mostly too high. None of those was a metal or a magnet, or held hydrogen."}, "notes": ["The conductivity is a mean over directions, for the perfect lattice as it is at 0 K, whether or not that survives to this temperature.", "The force constants were fitted to the forces in 46 randomly displaced supercells, with Born charges found by perturbation theory with PBEsol+U, on the crystal as relaxed in that, with a U of 3.32 eV on Co and 3.9 eV on Mn.", "Across weak bonds the value is the least sure: in three layered crystals, other random supercells moved it by 11 to 24%, and the ratio of the best direction to the worst by up to 37%.", "The strongest bonds set the cubic forces' share, which says little of a loosely held atom.", "The carriers' medians are weighted by the heat that each mode carries, and that of the free path needn't be the product of the other two. These medians follow whichever modes still carry the heat, so more scattering can raise them.", "The carriers' speed along a direction is only its part that way, and the figures that name no direction are of the mean.", "Branches are counted from the lowest at each wavevector.", "The phonons' mesh has 729 wavevectors, and a listed mode's share of the heat is that of all its equivalent wavevectors together. The modes nearest Γ also stand for the longer waves that the mesh misses, so their shares, and those of the lowest frequencies, depend on the mesh.", "Tunnelling between branches is in the conductivity, and is left out of the shares of the heat and of the medians.", "The grains' walls are taken to scatter every phonon. The values by axis within one grain include tunnelling.", "The crystal is taken as perfectly ordered, and any mixing of its elements on one kind of site, as in a solid solution, would usually lower the conductivity, and greatly if their masses differ widely.", "An element's sites are numbered in the order in which the structure lists them.", "The heat capacity and the diffusivity too are the vibrations' alone.", "Wavevectors q are in the reciprocal axes of the conventional cell.", "The remaining notes are on the crystal's structure and ground state.", "In our tests on oxides, the gap in r²SCAN with a U missed measured ones by 0.5 eV on average, and was about as often too wide as too narrow.", "r²SCAN+U+rVV10 can choose the wrong magnetic order, or give one to a crystal that really has none."], "values": {"conductivity_W_per_m_K": 120, "conductivity_by_axis_W_per_m_K": {"a": 180, "b": 180, "c": 4.3}, "isotopically_pure_conductivity_W_per_m_K": 120, "conductivity_in_100_nm_grains_W_per_m_K": 50, "conductivity_by_axis_within_one_100_nm_grain_W_per_m_K": {"a": 74, "b": 74, "c": 2.2}, "frequency_below_which_heat_is_carried_in_100_nm_grains_cm-1": {"50%": 164, "90%": 333}, "percent_of_heat_by_the_lowest_three_branches_in_100_nm_grains": 51, "lattice_thermal_diffusivity_mm2_per_s": 43, "isochoric_heat_capacity_MJ_per_m3_K": 2.79, "heat_carriers": {"median_free_path_nm": 130, "median_speed_km_per_s": 5.0, "median_lifetime_ps": 22, "percent_of_heat_capacity_that_carries_half_the_heat": 4.0}, "heat_carriers_along_the_best_direction": {"median_speed_km_per_s": 4.4, "median_lifetime_ps": 21, "percent_of_heat_capacity_that_carries_half_the_heat": 2.4}, "heat_carriers_along_the_worst_direction": {"median_speed_km_per_s": 1.4, "median_lifetime_ps": 28, "percent_of_heat_capacity_that_carries_half_the_heat": 0.39}, "frequency_below_which_heat_is_carried_cm-1": {"50%": 118, "90%": 282}, "percent_of_heat_by_frequency_cm-1": {"0 to 50": 10, "50 to 100": 27, "100 to 150": 25, "150 to 200": 17, "200 to 250": 7, "250 to 300": 7, "300 to 350": 3, "over 350": 4}, "percent_of_heat_by_branch": {"1": 14, "2": 24, "3": 32, "4": 7, "5": 4, "6": 3, "7 to 36": 16}, "modes_that_carry_the_most_heat": [{"branch": 3, "at": "q = (1/9, 0, 0)", "equivalent_wavevectors": 6, "frequency_cm-1": 64, "speed_km_per_s": 8.4, "lifetime_ps": 120, "percent_of_heat": 3.5}, {"branch": 3, "at": "q = (1/9, 0, 1/3)", "equivalent_wavevectors": 6, "frequency_cm-1": 65, "speed_km_per_s": 8.2, "lifetime_ps": 110, "percent_of_heat": 2.9}, {"branch": 3, "at": "q = (0, 1/9, 1/3)", "equivalent_wavevectors": 6, "frequency_cm-1": 65, "speed_km_per_s": 8.2, "lifetime_ps": 100, "percent_of_heat": 2.7}, {"branch": 2, "at": "q = (1/9, 0, 0)", "equivalent_wavevectors": 6, "frequency_cm-1": 38, "speed_km_per_s": 5.0, "lifetime_ps": 200, "percent_of_heat": 2.0}, {"branch": 3, "at": "q = (1/9, 1/9, 1/3)", "equivalent_wavevectors": 12, "frequency_cm-1": 110, "speed_km_per_s": 8.0, "lifetime_ps": 42, "percent_of_heat": 1.7}, {"branch": 2, "at": "q = (0, 1/9, 1/3)", "equivalent_wavevectors": 6, "frequency_cm-1": 40, "speed_km_per_s": 4.9, "lifetime_ps": 150, "percent_of_heat": 1.5}, {"branch": 2, "at": "q = (1/9, 0, 1/3)", "equivalent_wavevectors": 6, "frequency_cm-1": 39, "speed_km_per_s": 4.9, "lifetime_ps": 160, "percent_of_heat": 1.5}, {"branch": 3, "at": "q = (1/9, 1/9, 2/3)", "equivalent_wavevectors": 12, "frequency_cm-1": 111, "speed_km_per_s": 7.8, "lifetime_ps": 35, "percent_of_heat": 1.2}], "heat_capacity_weighted_anharmonic_linewidth_percent_of_frequency": 0.3, "cubic_forces_at_classical_thermal_displacements_percent_of_harmonic": 12, "four_phonon_percent_of_heat_carrying_phonons_scattering": 4, "tunnelling_percent_of_conductivity": 1}, "structure": {"cell": {"a": 5.641, "c": 13.144}, "sites": [["Co", "9d", 0.5, 0, 0.5], ["Mn", "3b", 0, 0, 0.5], ["O", "6c", 0, 0, 0.2374], ["O", "18h", 0.1648, 0.8352, 0.0955]], "relaxed_in": "r²SCAN+U+rVV10 (U = 2.3 eV on Co and 1.7 eV on Mn)", "starting_structure": "a calculated one from the Alexandria database"}, "ground_state": {"method": "r²SCAN+U+rVV10", "program": "dft", "energy_above_hull_meV_per_atom": 175, "magnetic_order": "antiferromagnetic"}, "notes_on_the_results": {"notes": ["The forces are those of the antiferromagnetic state that was calculated, at 0 K. Its spins or orbitals then have less symmetry than the crystal, so the fit averages the force constants over their domains, and misses the harmonic forces by 3.3%. Heat that the spins carry is left out, and so is their scattering of phonons. That scattering would lower the lattice's part, above all where the spins are disordered. In our test at 300 K, MnF₂, MnO and MnTe, and NiO and Fe₂O₃ with a U, came out at 0.7 to 1.4 times their measured conductivities, but Cr₂O₃ at 3.4 times.", "The conductivity would be 5% higher without four-phonon scattering, and 14% lower in the relaxation-time approximation.", "Our own correction for the longest sound waves, which phono3py's mesh samples poorly, gives 6% of the conductivity.", "By the fitted force constants, the lowest optical mode at Γ is 201 cm⁻¹, moving the atoms mostly along c, with 60% of its kinetic energy on Mn, 21% on Co and 19% on O (13% on O2); and the lowest mode of the waves that double the cell, at q = (0, 0, 3/2), is 33 cm⁻¹, moving the atoms mostly perpendicular to c, with 49% of its kinetic energy on Co, 35% on O (26% on O2) and 16% on Mn. Under 40 cm⁻¹ the fit can be off by tens of cm⁻¹, and can hide a weak instability. A mode can be low because its atoms are heavy, so these shares needn't show which atom is held most loosely.", "A separate calculation of its harmonic spectrum, by frozen waves, found no imaginary mode at its own wavevectors.", "The remaining notes are on the crystal's structure and ground state.", "Another structure of this formula, one from the Materials Project in space group P6_3mc, lies 17 meV per atom below the crystal."]}, "run_times": {"this_property": ["Drawing of randomly displaced supercells: 2 s on 4 vCPUs (Intel Xeon).", "r²SCAN+U+rVV10 single point, 50 runs (spin-polarised): from 34 s (72 atoms, 12 k-points) to 4.8 min (120 atoms, 12 k-points) on 16 vCPUs, summing to 71 min.", "PBEsol+U single point, 4 runs (24 atoms, spin-polarised): from 7 s (24 k-points, light settings) to 18 s (36 k-points) on 4 vCPUs (AMD EPYC), summing to 44 s.", "PBEsol+U search for the lowest filling of the orbitals, 2 runs (24 atoms, 12 k-points, spin-polarised, light settings): 11 to 90 s each on 4 vCPUs (AMD EPYC).", "PBEsol+U relaxation, 3 runs (24 atoms, spin-polarised): from 9 s (36 k-points, 2 steps) to 18 s (36 k-points, 10 steps) on 16 vCPUs (AMD EPYC), summing to 42 s.", "PBEsol+U single point with band energies, 2 runs (24 atoms, 150 k-points, spin-polarised): 23 s (bands at 62 k-points) and 27 s (bands at 97 k-points) on 16 vCPUs (AMD EPYC).", "PBEsol+U DFPT permittivity and Born charges with their ground state (24 atoms, 90 k-points, 240-point k-mesh for the field's response in a reduced basis, spin-polarised): 7.4 min on 16 vCPUs (AMD EPYC).", "phono3py and FourPhonon, phonon Boltzmann transport with three-phonon scattering and randomly sampled four-phonon processes, after a fit of force constants to given forces (12 atoms, 729 three-phonon q-points): 3.1 min on 16 vCPUs (Intel Xeon).", "Together these used 22 vCPU-hours."]}}